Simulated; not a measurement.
{"formula": "Cu4O3", "space_group": "I4_1/amd", "property": "a calculation that gave no result", "of": "the paramagnet's gap, local moment and mass enhancement, from its frontier d bands alone", "method": {"name": "DMFT on the frontier bands, starting from the crystal as relaxed in r²SCAN", "program": "Quantum ESPRESSO 7.5", "settings": {"bands": "r2scan", "kelvin": 600}, "in_general": "Dynamical mean-field theory, by quantum Monte Carlo without magnetic order, on only the r²SCAN d bands at the Fermi level, which must stand apart. U and J come from the constrained RPA, raised by 15% (PBEsol's by 30%) where only some d orbitals count. Only density–density terms are kept. Correlations between atoms, spin–orbit coupling and other bands, which may narrow a gap, are left out. Quantum ESPRESSO gives the bands, our DFT code U and J, w2dynamics the impurity's solution, and TRIQS the lattice sums. Our own scripts choose the bands, run the loop, fit the self-energy, and derive gaps, masses and γ."}, "notes": ["Its times may leave out other runs that it had begun."], "structure": {"origin_choice": 2, "cell": {"a": 5.799, "c": 9.846}, "sites": [["Cu", "8c", 0, 0, 0], ["Cu", "8d", 0, 0, 0.5], ["O", "4a", 0, 0.75, 0.125], ["O", "8e", 0, 0.25, 0.1366]], "relaxed_in": "r²SCAN", "starting_structure": "a measured one from the Crystallography Open Database"}, "notes_on_the_results": {"notes": ["In r²SCAN without spin, other bands cross Cu1's d bands or pass the Fermi level beside them, and this tool doesn't disentangle bands, so neither some of the d orbitals nor all five can be treated alone. Its states at the Fermi level are mostly of one d orbital. Bands from beneath, largely Cu's other d states, cross or mix with its band in 20% of the zone, about 0.6 eV below the Fermi level. Bands from beneath, largely Cu's d states, cross or mix with all five orbitals' bands in 100% of the zone."]}, "run_times": {"this_calculation": ["Quantum ESPRESSO, r²SCAN ground state and orbital-projected bands (14 atoms): 3.6 min on 16 vCPUs (AMD EPYC)."]}}